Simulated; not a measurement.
{"formula": "SrZn2", "space_group": "P6_3/mmc", "property": "relaxed structure and formation energy", "method": {"name": "r²SCAN", "program": "dft", "known_error": "On alloys and other crystals with few anions or none in our tests, it missed measured formation enthalpies by 0.05 eV per atom and volumes by 1.5% on average. Its competing phases and elements may have used one too. Put on one zero, their energies agreed within 0.13 meV per atom in nine of ten, but about one magnetic run in fifty ended in another state."}, "notes": ["A learned potential took the relaxation's first steps, and DFT finished it. No distortion of lower symmetry was looked for, except any that an order of spins or orbitals brings, so the crystal may be unstable against one.", "The hull is built from a list of measured and predicted phases of these elements, in the same method. Most of those were relaxed by a learned potential and then loosely by DFT, which in a few left the potential's cell as it was.", "The states at the Fermi level are averaged over about 0.1 eV.", "A label such as Zn1 counts that element's sites, in the structure's order.", "The formation energy is relative to fcc Sr (ferromagnetic in r²SCAN, unlike the real metal; the moments lower it by about 8 meV per atom) and hcp Zn.", "The relaxed crystal is itself among the listed phases, one from the Materials Project."], "values": {"formation_energy_eV_per_atom": -0.197, "energy_above_hull_meV_per_atom": 48, "cohesive_energy_eV_per_atom": 1.78, "band_gap_eV": 0.0, "states_at_fermi_level_per_eV_per_atom": 0.49, "unenhanced_sommerfeld_coefficient_mJ_per_K2_per_mol_of_atoms": 1.15, "density_g_per_cm3": 5.44, "volume_Å3_per_atom": 22.24, "magnetic_order": "none", "dimensions_of_bonding": 3, "is_polar": false, "nearest_neighbours_Å": {"Zn–Zn": 2.7, "Sr–Zn": 3.25}, "neighbours": {"Sr": "12 Zn (3 at 3.25, 3 at 3.42 and 6 at 3.44 Å) and 4 Sr (3 at 3.51 and 1 at 3.55 Å)", "Zn1": "6 Zn at 2.72 Å and 6 Sr at 3.42 Å [icosahedron]", "Zn2": "6 Zn (2 at 2.70, 2 at 2.72 and 2 at 3.18 Å) and 6 Sr (2 at 3.25 and 4 at 3.44 Å) [icosahedron]"}, "lowest_mixture_of_other_formulas": [{"formula": "Sr3Zn8", "space_group": "Immm", "share_of_atoms": 0.524, "formation_energy_eV_per_atom": -0.245, "structure_is_from": "Alexandria"}, {"formula": "Sr2Zn3", "space_group": "Cmcm", "share_of_atoms": 0.476, "formation_energy_eV_per_atom": -0.225, "structure_is_from": "Alexandria"}], "energy_above_that_mixture_meV_per_atom": 38}, "measured": ["Measured on SrZn2 (Imma): volume 24.28 Å³/atom (diffraction)."], "structure": {"cell": {"a": 5.877, "c": 8.92}, "sites": [["Sr", "4f", "1/3", "2/3", 0.0512], ["Zn", "2a", 0, 0, 0], ["Zn", "6h", 0.8471, 0.6942, 0.25]], "relaxed_in": "r²SCAN", "before_relaxation": {"source": "a calculated one from the Open Quantum Materials Database", "space_group": "P6_3/mmc", "cell": {"a": 5.878, "c": 9.067}, "sites": [["Sr", "4f", "1/3", "2/3", 0.0534], ["Zn", "2a", 0, 0, 0], ["Zn", "6h", 0.8423, 0.6846, 0.25]]}}, "notes_on_the_results": {"notes": ["The crystal lies 48 meV per atom above another structure of this formula, a measured one (COD 2310343) in space group Imma. That structure has a formation energy of −0.246 eV per atom and 23.4 Å³ per atom, and is listed with 6 atoms in its primitive cell. On its own mesh of k-points, that structure's gap is zero in r²SCAN.", "No lower state came from starting with parallel or opposed spins."]}, "run_times": {"relaxation_and_ground_state": ["r²SCAN single point, 9 runs (12 atoms): from 8 s (144 k-points, light settings) to 29 s (144 k-points, spin-polarised, light settings) on 4 vCPUs (AMD EPYC), summing to 2.8 min.", "r²SCAN single point, 2 runs (24 atoms, 72 k-points, spin-polarised, light settings): 18 to 20 s each on 16 vCPUs (AMD EPYC).", "r²SCAN relaxation, 2 runs (12 atoms): 8 s (245 k-points, 5 steps) and 13 s (486 k-points, 4 steps) on 16 vCPUs (AMD EPYC).", "r²SCAN single point with band energies (12 atoms, 245 k-points, bands at 100 k-points): 13 s on 16 vCPUs (AMD EPYC).", "Together these used 30 vCPU-minutes."]}}